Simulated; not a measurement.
{"material": "amorphous Co₆₇B₂₈C₅", "nominal_atomic_percent": {"B": 28.0, "C": 5.0, "Co": 67.0}, "how_its_cells_were_made": "The learned potential PET-OMat-S 1.0 cooled 4 melts of about 100 atoms (starting temperature 2400 to 2500 K) at 65 to 68 K/ps, with its pressure corrected to DFT's, to 45% of their starting temperature, and then to 300 K in a few ps. VASP, in r²SCAN at one k-point, with collinear spin from a ferromagnetic start, then relaxed each glass's atoms and volume at 0 K. So fast a quench leaves more disorder than a real glass has, and the composition may really crystallise or unmix.", "cell": "Number 2 of 4. One cell's values scatter about the glass's.", "atoms_in_the_cell": {"B": 28, "C": 5, "Co": 68}, "structure": {"method": "A learned potential's quench, relaxed in r²SCAN by VASP.", "cubic_cell_side_angstrom": 9.68, "positions_angstrom": {"B": [[2.9, 4.47, 2.73], [4.02, 4.09, 4.32], [0.6, 1.91, 1.37], [9.09, 6.97, 3.04], [6.06, 1.98, 2.24], [4.4, 1.47, 2.6], [3.29, 2.48, 9.05], [9.66, 7.03, 8.84], [8.79, 2.01, 8.86], [8.96, 2.55, 2.34], [0.28, 4.39, 5.85], [6.27, 3.18, 0.75], [1.36, 0.04, 8.33], [9.31, 1.43, 5.13], [6.06, 5.62, 2.61], [0.88, 4.21, 8.93], [7.56, 6.57, 2.17], [5.26, 6.08, 9.29], [5.53, 1.46, 5.88], [8.19, 9.27, 7.36], [7.46, 1.12, 8.05], [7.61, 9.11, 0.92], [4.53, 9.34, 7.89], [3.7, 0.13, 1.5], [6.69, 8.0, 5.02], [2.5, 6.39, 0.83], [0.28, 7.8, 5.5], [6.16, 6.36, 5.78]], "C": [[7.17, 3.49, 4.66], [2.61, 1.3, 5.0], [6.81, 6.39, 9.02], [3.58, 7.95, 3.98], [2.63, 6.41, 6.95]], "Co": [[5.74, 9.63, 1.91], [5.57, 2.47, 4.19], [2.69, 2.02, 1.42], [9.49, 3.46, 7.5], [2.0, 4.62, 4.74], [4.18, 8.13, 0.1], [1.24, 2.54, 5.64], [6.14, 9.54, 9.15], [7.47, 6.35, 4.14], [0.84, 1.34, 3.52], [0.72, 8.41, 3.5], [8.51, 9.27, 5.32], [2.46, 3.89, 7.65], [5.82, 4.83, 4.48], [6.77, 5.06, 0.76], [5.83, 0.04, 4.33], [3.17, 0.08, 3.54], [1.49, 6.11, 2.71], [2.86, 8.31, 7.45], [7.88, 7.86, 8.73], [7.52, 2.01, 5.98], [8.43, 5.39, 8.53], [9.09, 0.33, 2.03], [2.45, 1.39, 7.25], [6.34, 9.48, 6.71], [2.99, 2.54, 3.65], [4.68, 7.79, 5.5], [3.71, 2.82, 5.9], [1.56, 9.63, 1.43], [4.93, 1.67, 7.84], [3.95, 0.28, 5.92], [1.63, 7.97, 9.51], [3.03, 7.85, 2.15], [4.77, 3.96, 9.03], [7.91, 4.73, 6.0], [9.24, 0.07, 9.36], [6.23, 5.36, 7.54], [7.65, 8.53, 3.09], [9.04, 3.35, 4.29], [9.1, 7.7, 1.19], [8.98, 5.1, 2.32], [4.72, 3.72, 2.18], [0.05, 6.01, 4.68], [8.04, 7.13, 6.43], [4.92, 1.76, 0.53], [2.64, 4.21, 0.52], [9.01, 3.56, 0.46], [1.18, 2.14, 9.16], [5.43, 7.56, 3.17], [7.19, 3.6, 2.67], [0.84, 5.87, 7.17], [0.7, 5.71, 0.41], [3.11, 0.42, 9.23], [4.36, 5.94, 1.34], [7.11, 3.15, 8.51], [0.26, 8.34, 7.4], [4.05, 5.4, 6.18], [1.38, 9.62, 5.57], [1.11, 3.61, 2.47], [2.25, 7.16, 5.28], [9.54, 1.11, 7.17], [5.37, 7.49, 7.76], [5.76, 3.47, 6.53], [3.76, 6.02, 3.73], [7.45, 1.54, 0.75], [6.4, 7.47, 0.9], [7.71, 1.34, 3.53], [3.34, 6.09, 8.64]]}}, "density": {"method": "The volume that VASP's r²SCAN gave after the learned potential's quench.", "known_error": "Against 31 measured amorphous metals it was 3% high on average, and its root-mean-square error in a change was 9%.", "g_per_cm3": 8.0}}